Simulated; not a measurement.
{"formula": "MnBr2", "space_group": "R-3m", "property": "magnetic ground state among collinear orders", "method": {"name": "r²SCAN+U+rVV10 (U = 1.7 eV on Mn)", "program": "dft", "known_error": "On oxides and halides with a U in our tests, it told rightly whether a magnet has a net moment or is an antiferromagnet in 158 of 184, missed measured ordered moments by 0.3 μB on average, and gave an order to 10 of 11 that really have none. Its competing phases and elements may have used one too. Put on one zero, their energies agreed within 0.13 meV per atom in nine of ten, but about one magnetic run in fifty ended in another state."}, "notes": ["The moments are spins alone, and a site's is that within a sphere whose radius is about 0.4 of its atom's shortest bond.", "In our tests on five chlorides and bromides, the gap in r²SCAN with a U was up to 1.5 eV too narrow."], "caution": "Some of these results are doubtful; see the notes after them.", "structure": {"cell": {"a": 3.862, "c": 18.772}, "sites": [["Mn", "3a", 0, 0, 0], ["Br", "6c", 0, 0, 0.2525]], "relaxed_in": "r²SCAN+U+rVV10 (U = 1.7 eV on Mn)", "starting_structure": "a calculated one from the Materials Project"}, "values": {"magnetic_order": "antiferromagnetic", "kind_of_order_is_decided_in_this_method": true, "net_moment_μB_per_formula_unit": 0.0, "site_moments_μB": {"Mn": [4.57, -4.57], "Br": [0.07, -0.07]}, "list_of_orders": [{"order": "the ground state's order (spins opposed in none of the Mn–Mn pairs at 3.86 Å, all at 6.65 Å and none at 6.69 Å)", "energy_meV_per_magnetic_atom": -1.0}, {"order": "parallel spins", "energy_meV_per_magnetic_atom": 0}, {"order": "spins opposed in 2/3 of the Mn–Mn pairs at 3.86 Å, 1/3 at 6.65 Å and 1/3 at 6.69 Å", "energy_meV_per_magnetic_atom": 0.9}, {"order": "spins opposed in 2/3 of the Mn–Mn pairs at 3.86 Å, 2/3 at 6.65 Å and 1/3 at 6.69 Å", "energy_meV_per_magnetic_atom": 1.2}]}, "ground_state": {"method": "r²SCAN+U+rVV10", "program": "dft", "energy_above_hull_meV_per_atom": 0}, "notes_on_the_results": {"notes": ["By their coarse meshes of k-points, the list's energies can be several meV off.", "Spins are parallel out to 3.86 Å, and opposed in all of the Mn–Mn pairs at 6.64 Å and in none at 6.69 Å. The spins form alternating (001) layers, 6.3 Å apart.", "This is the lowest state found from six collinear starts. The list's distances and energies, per Mn, are from rougher runs with fewer k-points, on the structure relaxed from parallel spins. With the two compared states relaxed and with the full k-points, this state lies 1.0 meV per Mn below parallel spins. The list leaves out further states, from +1.6 up."]}}